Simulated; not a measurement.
{"formula": "La2FeN2", "space_group": "I4/mmm", "property": "magnetic moments under pressure", "method": {"name": "r²SCAN, from cells of slightly less and more volume with the shape and atoms relaxed, at 0 K", "program": "dft", "known_error": "In our tests of r²SCAN on three strongly magnetic metals, the net moment's fall with pressure was within 12% of the measured one in two of them, but three times too small in YFe₂, and in 29 crystals whose d ln m/d ln V was 1 or more, another meta-GGA found no magnetic order in half, and typically differed by a factor of two in the rest."}, "notes": ["The remaining notes are on the crystal's structure and ground state.", "r²SCAN can give a metal moments that are too large, or that the real one lacks, and can choose the wrong order.", "r²SCAN puts the magnetic metals Cr, Fe and Co too low in energy beside many of their compounds, so this crystal's energy above the hull may be too high."], "caution": "The crystal's structure or ground state is in some doubt; see the notes after the results.", "structure": {"cell": {"a": 3.795, "c": 12.226}, "sites": [["La", "4e", 0, 0, 0.3547], ["Fe", "2a", 0, 0, 0], ["N", "4e", 0, 0, 0.153]], "relaxed_in": "r²SCAN", "starting_structure": "a calculated one from the Alexandria database"}, "values": {"log_moment_slope_with_log_volume": 0.56, "hydrostatic_bulk_modulus_GPa": 114}, "ground_state": {"method": "r²SCAN", "program": "dft", "energy_above_hull_meV_per_atom": 26, "magnetic_order": "antiferromagnetic", "kind_of_order_is_decided_in_this_method": false}, "notes_on_the_results": {"notes": ["With 2% less and more volume (steps of 0.02 in ln V), and the shape and atoms relaxed, in the same magnetic order, the pressure changes by +2.37 and −2.18 GPa, which is a bulk modulus of 114 GPa. Each 1% of volume changes a by 0.36% and c by 0.28%.", "The integral of the spin density's size, which is 0.69 μB per atom, changes by −1.14% when squeezed and by +1.12% when stretched, so d ln m/d ln V is 0.56.", "The remaining notes are on the crystal's structure and ground state.", "The magnetic order is undecided, since the lowest states are too close to rank with confidence."]}, "run_times": {"this_property": ["r²SCAN relaxation in a fixed cell, 5 runs (10 atoms, 486 k-points, spin-polarised): from 12 s (1 step) to 17 s (3 steps) on 16 vCPUs (AMD EPYC), summing to 69 s."]}}